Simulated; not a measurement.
{"formula": "HfGeSe6", "space_group": "C2/m", "property": "relaxed structure and formation energy", "method": {"name": "r²SCAN+rVV10", "program": "dft", "known_error": "On crystals of molecules or chains in our tests, it missed measured formation enthalpies by 0.07 eV per atom and volumes by 3% on average. Its competing phases and elements may have used any of our builds. Put on one zero, their energies agreed within 0.13 meV per atom in nine of ten, but about one magnetic run in fifty ended in another state."}, "notes": ["The values with spin–orbit coupling rest on a further run, with no atom moved. All the others leave it out.", "The hull is built from a list of measured and predicted phases of these elements, in the same method. Most of those were relaxed by a learned potential and then loosely by DFT, which in a few left the potential's cell as it was.", "In our tests the cohesive energies of 22 transition metals missed by 0.4 eV per atom on average, and a compound carries its elements' errors in proportion.", "A label such as Se1 counts that element's sites, in the structure's order.", "The formation energy is relative to hcp Hf, diamond Ge and trigonal Se.", "Our list of phases has no other structure of this formula, so none was compared."], "caution": "Some of these results are doubtful; see the notes after them.", "values": {"formation_energy_eV_per_atom": -0.594, "energy_above_hull_meV_per_atom": 105, "cohesive_energy_eV_per_atom": 3.96, "band_gap_eV": 0.34, "gap_is_direct": true, "least_direct_gap_eV": 0.34, "density_g_per_cm3": 6.08, "volume_Å3_per_atom": 24.74, "magnetic_order": "none", "formation_energy_with_spin_orbit_eV_per_atom": -0.592, "band_gap_with_spin_orbit_eV": 0.33, "least_direct_gap_with_spin_orbit_eV": 0.33, "dimensions_of_bonding": 1, "is_polar": false, "nearest_neighbours_Å": {"Se–Se": 2.4, "Ge–Se": 2.49, "Hf–Se": 2.68}, "neighbours": {"Hf": "7 Se at 2.68 to 2.75 Å and 1 Ge at 2.75 Å", "Ge": "3 Se (2 at 2.49 and 1 at 2.57 Å) and 1 Hf at 2.75 Å [GeSe₃, with angles of 93 and 94°]", "Se1": "4 Se (2 at 2.50 and 2 at 3.01 Å) and 1 Hf at 2.74 Å", "Se2 and Se3": "1 Se at 2.40 Å and 2 Hf at 2.69 to 2.75 Å", "Se4": "2 Se at 2.50 Å (94° apart)", "Se5": "3 Ge (2 at 2.49 and 1 at 2.57 Å)", "Se6": "2 Hf at 2.68 Å (86° apart) and 2 Se at 3.01 Å"}, "shortest_distances_of_other_pairs_Å": {"Ge–Ge": 3.48, "Hf–Hf": 3.66}, "lowest_mixture_of_other_formulas": [{"formula": "HfSe3", "space_group": "P2_1/m", "share_of_atoms": 0.5, "formation_energy_eV_per_atom": -1.173, "structure_is_from": "the Materials Project"}, {"formula": "GeSe2", "space_group": "I-42d", "share_of_atoms": 0.375, "formation_energy_eV_per_atom": -0.301, "structure_is_from": "the Materials Project"}, {"formula": "Se", "share_of_atoms": 0.125}], "energy_above_that_mixture_meV_per_atom": 105}, "structure": {"cell": {"a": 13.458, "b": 3.66, "c": 16.571, "beta": 104.13}, "sites": [["Hf", "4i", 0.2442, 0, 0.2493], ["Ge", "4i", 0.2144, 0, 0.408], ["Se", "4i", 0.1078, 0, 0.0969], ["Se", "4i", 0.1146, 0, 0.6691], ["Se", "4i", 0.1543, 0, 0.8186], ["Se", "4i", 0.3383, 0, 0.9866], ["Se", "4i", 0.3717, 0, 0.5326], ["Se", "4i", 0.4039, 0, 0.7613]], "relaxed_in": "r²SCAN+rVV10", "before_relaxation": {"source": "a guess, made by putting other elements into a known structure and scaling its cell", "space_group": "C2/m", "cell": {"a": 14.101, "b": 3.761, "c": 17.049, "beta": 104.64}, "sites": [["Hf", "4i", 0.2351, 0, 0.2611], ["Ge", "4i", 0.2207, 0, 0.4074], ["Se", "4i", 0.0935, 0, 0.1189], ["Se", "4i", 0.1325, 0, 0.6552], ["Se", "4i", 0.1858, 0, 0.8183], ["Se", "4i", 0.3442, 0, 0.9778], ["Se", "4i", 0.3705, 0, 0.5351], ["Se", "4i", 0.4108, 0, 0.7443]]}}, "notes_on_the_results": {"notes": ["DFT reaches this structure both by itself and after a learned potential has taken the relaxation's first steps. No distortion of lower symmetry was looked for, except any that an order of spins or orbitals brings, so the crystal may be unstable against one.", "With a gap as narrow as this crystal's, r²SCAN+rVV10 can put the wrong valley lowest, as it does in Ge.", "The crystal's relaxation moved far from the starting structure.", "Through its 7 Se, Hf shares faces with 2 Hf. Through its 3 Se, Ge shares edges with 2 Ge, and corners with 2 Ge (Ge–Se–Ge 94°).", "The strongest bonds, judged by their lengths, form chains, and the shortest contact between those is Se–Se at 3.12 Å.", "No moments survive from a start with parallel spins.", "The band gap is direct, at the zone-boundary point k = (1, 0, −0.5). Here k is in the reciprocal axes of the conventional cell.", "In r²SCAN+rVV10, a gap as narrow as this crystal's is often half the real one, or less."]}, "run_times": {"relaxation_and_ground_state": ["The learned potential PET-MAD, first guess at the structure, which DFT may not use (16 atoms): 28 s on 4 vCPUs (AMD EPYC).", "r²SCAN+rVV10 single point, 3 runs (16 atoms): from 11 s (40 k-points, light settings) to 32 s (24 k-points, spin-polarised) on 4 vCPUs (AMD EPYC), summing to 62 s.", "r²SCAN+rVV10 single point, 3 runs (16 atoms): from 12 s (24 k-points, spin-polarised) to 17 s (120 k-points) on 16 vCPUs, summing to 41 s.", "r²SCAN+rVV10 relaxation, 4 runs (16 atoms): from 17 s (108 k-points, 2 steps) to 33 s (54 k-points, 12 steps) on 16 vCPUs (AMD EPYC), summing to 86 s.", "r²SCAN+rVV10 single point with band energies, 2 runs (16 atoms, 80 k-points): 14 s (bands at 16 k-points) and 29 s (bands at 112 k-points) on 16 vCPUs (AMD EPYC).", "r²SCAN+rVV10+SOC single point with band energies (16 atoms, 40 k-points, bands at 12 k-points): 28 s on 16 vCPUs (AMD EPYC).", "Together these used 59 vCPU-minutes."]}}